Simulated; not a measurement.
{"material": "ZrIr₂ on Ge(111)", "family": "metallic compounds on silicon and germanium", "design": {"semiconductor": "Ge", "face": "(111)", "contact": "ZrIr2"}, "name": "ZrIr₂ on Ge(111)", "semiconductor": "Ge", "semiconductor_face": "(111)", "contact": "ZrIr2", "contact_structure": "relaxed from COD 1522490", "contact_space_group": "Fd-3m", "spin": "none, so any magnetic order is left out", "terminating_element": null, "segregated_element": null, "method": "Periodic cells of alternating semiconductor and contact, each with two interfaces and its own orientation of the contact, which takes the strain. The learned potential PET-MAD chose each cell's endings and arrangement. Our DFT code then relaxed all but the semiconductor's middle in r²SCAN (PAW, 480 eV). A barrier joins r²SCAN's Fermi level to the bulk's HSE06 band edges through the electrostatic potential in that middle, with spin–orbit coupling in the valence edge. It and the interface energy are means of the cell's two interfaces. The interface energy is against the bulk semiconductor and the strained contact, whose strain energy is the learned potential's, at the chemical potentials given, which are in the middle of any range that is left free, and against the pure element for any added atoms. That with no reservoir has each cell at the potentials that favour it least, of those that the two crystals allow. A relaxation has settled once its forces are under 0.12 eV/Å and the next step promises under 0.03 eV, or once they are under 0.35 eV/Å and two steps have gained under 0.03 eV.", "check_against_measurements": {"summary": "This method failed its comparison with measurements on such contacts. Against published barriers of 12 compound contacts on Si and Ge, half of them sputtered nitrides and most with one reading, it was 0.30 eV off (root mean square). The difference between two contacts was 0.36 eV off, which is worse than the 0.26 eV of predicting none, and had the right sign in only 7 of 18 pairs that differ by 0.2 eV or more. Three of the nitrides, including the worst miss, had an amorphous layer at the interface, which the calculation lacks, but it fails without them too. SiGe and interface energies are unchecked. So these values are this method's, and aren't known to be a real contact's.", "properties": {}}, "known_limit": "In the comparison with measurements, six of the seven contacts on Ge whose electron barriers were calculated under 0.35 eV measure 0.49 to 0.60 eV. So a low calculated electron barrier on Ge, or a high one for holes, is probably not a real contact's.", "notes": ["every interface is clean and at 0 K; the search lets the outer 3 to 4 Å of each crystal mix, which for a reactive metal can take up most or all of the contact, as that may be only 11 Å thick", "the search is short and can miss the lowest arrangement, and the barriers have no image lowering or band bending", "the k-mesh is shifted to leave out the zone's centre, so states at a band's very edge aren't sampled; a negative barrier means that the Fermi level lies in the band, and its size is rough", "VASP supplied the band edges' small steps from the k-mesh to the true extrema, and the spin–orbit shift"], "caution": "Some of these results are doubtful; see the notes after them.", "electron_barrier_eV": 0.47, "hole_barrier_eV": 0.19, "hse06_band_gap_eV": 0.65, "interface_energy_J_per_m2": 0.75, "interface_energy_with_no_reservoir_J_per_m2": 1.3, "values_are": "means over the cells", "cells_without_a_result": 0, "barrier_standard_error_eV": 0.1, "barrier_standard_error_is": "from the 0.14 eV by which such a contact's cells usually scatter", "chemical_potentials_against_the_elements_eV": {"Ge": 0.0, "Zr": -1.12, "Ir": -0.56}, "cells": [{"contact_face": "(111)", "contact_strains_percent": [1.7, 1.7], "area_angstrom2": 97.6, "formula": "Ge99Ir52Zr35", "electron_barrier_eV": 0.38, "hole_barrier_eV": 0.28, "interface_energy_J_per_m2": 0.76, "rough_electron_barriers_at_the_semiconductors_upper_and_lower_faces_from_the_field_in_its_middle_eV": [0.3, 0.45], "depth_of_the_deepest_atom_whose_bonding_differs_from_the_bulks_angstrom": 4.1, "k_mesh": [4, 4, 1], "largest_force_eV_per_angstrom": 0.087, "relaxation_settled": true, "thickest_mixed_layer_angstrom": 1.1, "contact_atoms": 87, "contact_atoms_over_3.6_angstrom_from_the_semiconductors": 60, "structure_from_the_learned_potential": {"lattice_angstrom": [[-2.007, 10.427, 0.0], [-8.027, -6.951, 0.0], [2.177, 6.404, 38.647]], "species": ["Ir", "Ir", "Ir", "Ir", "Ir", "Ir", "Ir", "Ir", "Ir", "Ir", "Ir", "Ir", "Zr", "Zr", "Zr", "Zr", "Ir", "Ir", "Ir", "Ir", "Zr", "Zr", "Zr", "Zr", "Ge", "Ge", "Ge", "Ge", "Ge", "Ge", "Ge", "Ge", "Zr", "Ge", "Ge", "Ge", "Ge", "Ge", "Ge", "Ge", "Ge", "Ge", "Ge", "Ge", "Ge", "Ge", "Ge", "Ge", "Ge", "Ge", "Ge", "Ge", "Ge", "Ge", "Ge", "Ge", "Ge", "Ge", "Ge", "Ge", "Ge", "Ge", "Ge", "Ge", "Ge", "Ge", "Ge", "Ge", "Ge", "Ge", "Ge", "Ge", "Ge", "Ge", "Ge", "Ge", "Ge", "Ge", "Ge", "Ge", "Ge", "Ge", "Ge", "Ge", "Ge", "Ge", "Ge", "Ge", "Ge", "Ge", "Ge", "Ge", "Ge", "Ge", "Ge", "Ge", "Ge", "Ge", "Ge", "Ge", "Ge", "Ge", "Ge", "Ge", "Ge", "Ge", "Ge", "Ge", "Ge", "Ge", "Ge", "Ge", "Ge", "Ge", "Ge", "Ge", "Ge", "Zr", "Zr", "Ge", "Ge", "Ge", "Ge", "Ge", "Ge", "Ge", "Zr", "Zr", "Zr", "Zr", "Ir", "Ir", "Ir", "Ir", "Zr", "Zr", "Zr", "Zr", "Ir", "Ir", "Ir", "Ir", "Ir", "Ir", "Ir", "Ir", "Ir", "Ir", "Ir", "Ir", "Zr", "Zr", "Zr", "Zr", "Ir", "Ir", "Ir", "Ir", "Zr", "Zr", "Zr", "Zr", "Ir", "Ir", "Ir", "Ir", "Ir", "Ir", "Ir", "Ir", "Ir", "Ir", "Ir", "Ir", "Zr", "Zr", "Zr", "Zr", "Ir", "Ir", "Ir", "Ir", "Zr", "Zr", "Zr", "Zr"], "cartesian_positions_angstrom": [[-2.314, 5.723, -15.243], [-6.342, 2.271, -15.213], [-5.422, -2.946, -15.096], [-4.647, 4.341, -15.173], [-7.665, -4.431, -15.132], [-1.341, 0.481, -15.043], [-3.619, -0.952, -15.131], [-8.609, 0.803, -15.1], [-2.254, 3.009, -14.954], [-3.244, 8.191, -14.89], [-6.22, -0.42, -14.874], [-7.287, 4.758, -14.925], [-5.249, 6.676, -13.753], [-4.066, 1.441, -13.701], [-9.091, 3.01, -13.678], [-8.051, -2.144, -13.69], [-5.969, 3.603, -12.907], [-1.822, 7.054, -12.822], [-4.96, -1.523, -12.777], [-0.932, 2.009, -12.765], [-3.201, 4.501, -12.797], [-2.088, -0.914, -12.649], [-7.003, 0.728, -12.578], [-6.163, -4.606, -12.612], [-4.023, 7.034, -11.321], [-4.232, 0.197, -11.103], [-6.548, -2.246, -11.113], [-8.086, -6.439, -11.096], [-7.591, 3.198, -11.108], [-4.676, 2.74, -11.006], [-8.928, -1.329, -10.987], [-1.915, 3.181, -10.837], [-1.624, 8.325, -10.519], [-6.068, -3.378, -8.813], [-4.039, 6.89, -8.778], [-5.974, 3.362, -8.793], [-8.03, -0.053, -8.698], [-4.044, -0.04, -8.661], [-8.02, -6.826, -8.579], [-1.971, 3.383, -8.432], [-7.94, 4.694, -7.853], [-4.023, -2.347, -7.86], [-4.023, 4.592, -7.813], [-6.025, 1.121, -7.782], [-2.062, 8.105, -7.766], [-8.017, -2.326, -7.737], [-2.065, 1.082, -7.732], [-8.027, -2.317, -5.325], [-2.007, 8.11, -5.325], [-6.02, 1.158, -5.325], [-8.027, 4.634, -5.325], [-2.007, 1.158, -5.325], [-4.013, 4.634, -5.325], [-4.013, -2.317, -5.325], [-6.02, -1.158, -4.506], [-8.027, 2.317, -4.506], [-4.013, 2.317, -4.506], [-6.02, 5.793, -4.506], [-8.027, -4.634, -4.506], [-2.007, 5.793, -4.506], [-2.007, -1.158, -4.506], [-6.02, -1.158, -2.048], [-8.027, 2.317, -2.048], [-4.013, 2.317, -2.048], [-6.02, 5.793, -2.048], [-8.027, -4.634, -2.048], [-2.007, 5.793, -2.048], [-2.007, -1.158, -2.048], [-4.013, 0.0, -1.229], [-6.02, 3.476, -1.229], [-2.007, 3.476, -1.229], [-4.013, 6.951, -1.229], [-6.02, -3.476, -1.229], [-8.027, 0.0, -1.229], [-2.007, 10.427, -1.229], [-4.013, 0.0, 1.229], [-6.02, 3.476, 1.229], [-2.007, 3.476, 1.229], [-4.013, 6.951, 1.229], [-6.02, -3.476, 1.229], [-8.027, 0.0, 1.229], [0.0, 0.0, 1.229], [-2.007, 1.158, 2.048], [-4.013, 4.634, 2.048], [-8.027, -2.317, 2.048], [-2.007, 8.11, 2.048], [-4.013, -2.317, 2.048], [-6.02, 1.158, 2.048], [-8.027, 4.634, 2.048], [-2.007, 1.158, 4.506], [-4.013, 4.634, 4.506], [-8.027, -2.317, 4.506], [-2.007, 8.11, 4.506], [-4.013, -2.317, 4.506], [-6.02, 1.158, 4.506], [-8.027, 4.634, 4.506], [-8.027, -4.634, 5.325], [-2.007, 5.793, 5.325], [-6.02, -1.158, 5.325], [-8.027, 2.317, 5.325], [-2.007, -1.158, 5.325], [-4.013, 2.317, 5.325], [-6.02, 5.793, 5.325], [-4.043, 2.39, 7.726], [-8.008, -4.627, 7.763], [-2.014, 5.859, 7.786], [-5.953, -1.136, 7.767], [-8.011, 2.418, 7.806], [-6.061, 5.92, 7.836], [-1.958, -1.135, 7.847], [-2.017, 3.403, 8.614], [-7.909, 0.072, 8.62], [-6.023, 3.644, 8.641], [-3.938, 0.086, 8.684], [-8.017, -6.898, 8.707], [-6.107, -3.389, 8.716], [-4.042, 6.976, 8.799], [-5.608, 1.723, 10.458], [-1.608, 5.281, 10.533], [-3.5, 3.252, 11.112], [-6.97, -2.933, 11.068], [-7.404, -0.308, 11.091], [-0.131, 0.226, 11.176], [-3.168, 0.67, 11.249], [-3.97, 6.845, 11.324], [-7.78, 3.002, 11.42], [-5.842, 4.578, 12.651], [-0.956, 2.576, 12.611], [-4.976, -0.938, 12.706], [-1.747, 7.939, 12.717], [-1.828, -0.615, 12.809], [-2.842, 4.914, 12.817], [-5.778, -3.867, 12.934], [-6.863, 1.2, 12.962], [-4.0, 2.045, 13.717], [-7.983, -1.458, 13.727], [-8.828, 3.909, 13.772], [-4.881, 7.317, 13.841], [-6.244, 2.943, 14.923], [-1.26, 1.106, 14.881], [-2.168, 6.351, 14.987], [-5.306, -2.311, 15.016], [-3.47, -0.33, 15.052], [-7.502, -3.809, 15.057], [-4.451, 4.953, 15.121], [-8.46, 1.5, 15.186], [-2.125, 3.651, 15.139], [-3.084, 8.895, 15.278], [-6.083, 0.264, 15.339], [-7.091, 5.47, 15.339], [-7.88, -1.369, 16.807], [-3.895, 2.047, 16.794], [-8.929, 3.832, 16.811], [-4.892, 7.281, 16.873], [-5.812, 4.102, 17.227], [-1.869, 7.573, 17.256], [-4.792, -1.086, 17.252], [-0.911, 2.395, 17.174], [-5.924, -3.703, 17.779], [-1.894, -0.237, 17.751], [-6.911, 1.528, 17.773], [-2.882, 4.958, 17.731], [-5.181, 5.819, 19.163], [-9.218, 2.376, 19.134], [-4.157, 0.621, 19.186], [-8.202, -2.832, 19.14], [-7.458, 4.424, 19.315], [-3.438, 7.887, 19.368], [-6.435, -0.782, 19.335], [-2.446, 2.703, 19.335], [-5.098, 3.127, 19.541], [-9.068, -0.303, 19.573], [-4.059, -2.063, 19.576], [-8.087, -5.516, 19.499], [-5.862, -3.699, 20.941], [-1.883, -0.227, 20.914], [-6.915, 1.503, 20.936], [-2.869, 4.989, 20.926], [-3.776, 1.875, 21.472], [-7.743, -1.638, 21.482], [-4.788, 6.983, 21.476], [-8.821, 3.562, 21.427], [-5.89, 4.364, 21.887], [-1.902, 7.864, 21.896], [-4.902, -0.826, 21.908], [-0.87, 2.648, 21.846]]}, "structure_relaxed_in_r2scan": {"lattice_angstrom": [[-2.007, 10.427, 0.0], [-8.027, -6.951, 0.0], [2.144, 6.374, 38.587]], "species": ["Ir", "Ir", "Ir", "Ir", "Ir", "Ir", "Ir", "Ir", "Ir", "Ir", "Ir", "Ir", "Zr", "Zr", "Zr", "Zr", "Ir", "Ir", "Ir", "Ir", "Zr", "Zr", "Zr", "Zr", "Ge", "Ge", "Ge", "Ge", "Ge", "Ge", "Ge", "Ge", "Zr", "Ge", "Ge", "Ge", "Ge", "Ge", "Ge", "Ge", "Ge", "Ge", "Ge", "Ge", "Ge", "Ge", "Ge", "Ge", "Ge", "Ge", "Ge", "Ge", "Ge", "Ge", "Ge", "Ge", "Ge", "Ge", "Ge", "Ge", "Ge", "Ge", "Ge", "Ge", "Ge", "Ge", "Ge", "Ge", "Ge", "Ge", "Ge", "Ge", "Ge", "Ge", "Ge", "Ge", "Ge", "Ge", "Ge", "Ge", "Ge", "Ge", "Ge", "Ge", "Ge", "Ge", "Ge", "Ge", "Ge", "Ge", "Ge", "Ge", "Ge", "Ge", "Ge", "Ge", "Ge", "Ge", "Ge", "Ge", "Ge", "Ge", "Ge", "Ge", "Ge", "Ge", "Ge", "Ge", "Ge", "Ge", "Ge", "Ge", "Ge", "Ge", "Ge", "Ge", "Ge", "Zr", "Zr", "Ge", "Ge", "Ge", "Ge", "Ge", "Ge", "Ge", "Zr", "Zr", "Zr", "Zr", "Ir", "Ir", "Ir", "Ir", "Zr", "Zr", "Zr", "Zr", "Ir", "Ir", "Ir", "Ir", "Ir", "Ir", "Ir", "Ir", "Ir", "Ir", "Ir", "Ir", "Zr", "Zr", "Zr", "Zr", "Ir", "Ir", "Ir", "Ir", "Zr", "Zr", "Zr", "Zr", "Ir", "Ir", "Ir", "Ir", "Ir", "Ir", "Ir", "Ir", "Ir", "Ir", "Ir", "Ir", "Zr", "Zr", "Zr", "Zr", "Ir", "Ir", "Ir", "Ir", "Zr", "Zr", "Zr", "Zr"], "cartesian_positions_angstrom": [[-2.36, 5.599, -15.184], [-6.396, 2.131, -15.107], [-5.599, -3.111, -14.805], [-4.707, 4.219, -15.195], [-7.756, -4.641, -15.255], [-1.485, 0.327, -14.936], [-3.716, -1.157, -15.169], [-8.683, 0.682, -15.139], [-2.31, 2.87, -14.984], [-3.32, 8.055, -14.869], [-6.302, -0.571, -14.965], [-7.362, 4.613, -15.056], [-5.288, 6.598, -13.69], [-4.091, 1.309, -13.668], [-9.164, 2.884, -13.65], [-8.077, -2.252, -13.677], [-6.056, 3.612, -12.95], [-1.833, 6.972, -12.812], [-5.033, -1.417, -12.735], [-0.96, 1.986, -12.774], [-3.234, 4.367, -12.855], [-2.128, -1.01, -12.597], [-7.041, 0.691, -12.605], [-6.212, -4.712, -12.62], [-4.06, 6.933, -11.298], [-4.22, 0.202, -11.054], [-6.575, -2.395, -11.104], [-8.145, -6.485, -11.095], [-7.635, 3.163, -11.119], [-4.734, 2.743, -11.037], [-8.981, -1.389, -10.962], [-1.952, 3.16, -10.841], [-1.673, 8.27, -10.508], [-6.084, -3.358, -8.76], [-4.011, 6.887, -8.771], [-6.001, 3.342, -8.812], [-8.018, -0.064, -8.757], [-4.058, -0.038, -8.616], [-8.025, -6.818, -8.576], [-1.983, 3.386, -8.437], [-7.939, 4.695, -7.863], [-4.009, -2.358, -7.853], [-4.04, 4.581, -7.817], [-6.044, 1.116, -7.77], [-2.027, 8.128, -7.772], [-8.034, -2.308, -7.734], [-2.065, 1.088, -7.728], [-8.027, -2.317, -5.325], [-2.007, 8.11, -5.325], [-6.02, 1.158, -5.325], [-8.027, 4.634, -5.325], [-2.007, 1.158, -5.325], [-4.013, 4.634, -5.325], [-4.013, -2.317, -5.325], [-6.02, -1.158, -4.506], [-8.027, 2.317, -4.506], [-4.013, 2.317, -4.506], [-6.02, 5.793, -4.506], [-8.027, -4.634, -4.506], [-2.007, 5.793, -4.506], [-2.007, -1.158, -4.506], [-6.02, -1.158, -2.048], [-8.027, 2.317, -2.048], [-4.013, 2.317, -2.048], [-6.02, 5.793, -2.048], [-8.027, -4.634, -2.048], [-2.007, 5.793, -2.048], [-2.007, -1.158, -2.048], [-4.013, 0.0, -1.229], [-6.02, 3.476, -1.229], [-2.007, 3.476, -1.229], [-4.013, 6.951, -1.229], [-6.02, -3.476, -1.229], [-8.027, 0.0, -1.229], [-2.007, 10.427, -1.229], [-4.013, 0.0, 1.229], [-6.02, 3.476, 1.229], [-2.007, 3.476, 1.229], [-4.013, 6.951, 1.229], [-6.02, -3.476, 1.229], [-8.027, 0.0, 1.229], [0.0, 0.0, 1.229], [-2.007, 1.158, 2.048], [-4.013, 4.634, 2.048], [-8.027, -2.317, 2.048], [-2.007, 8.11, 2.048], [-4.013, -2.317, 2.048], [-6.02, 1.158, 2.048], [-8.027, 4.634, 2.048], [-2.007, 1.158, 4.506], [-4.013, 4.634, 4.506], [-8.027, -2.317, 4.506], [-2.007, 8.11, 4.506], [-4.013, -2.317, 4.506], [-6.02, 1.158, 4.506], [-8.027, 4.634, 4.506], [-8.027, -4.634, 5.325], [-2.007, 5.793, 5.325], [-6.02, -1.158, 5.325], [-8.027, 2.317, 5.325], [-2.007, -1.158, 5.325], [-4.013, 2.317, 5.325], [-6.02, 5.793, 5.325], [-4.022, 2.409, 7.724], [-8.008, -4.624, 7.762], [-2.009, 5.813, 7.79], [-5.969, -1.123, 7.788], [-7.994, 2.418, 7.806], [-6.07, 5.914, 7.832], [-1.946, -1.148, 7.814], [-2.001, 3.363, 8.687], [-7.934, 0.08, 8.638], [-5.998, 3.643, 8.658], [-3.907, 0.09, 8.633], [-8.01, -6.909, 8.674], [-6.119, -3.388, 8.724], [-4.047, 6.976, 8.781], [-5.712, 1.645, 10.355], [-1.763, 5.336, 10.534], [-3.66, 3.204, 11.075], [-6.987, -3.025, 11.069], [-7.446, -0.428, 11.093], [-0.134, 0.153, 11.126], [-3.237, 0.607, 11.164], [-3.985, 7.069, 11.287], [-7.774, 2.965, 11.418], [-5.876, 4.515, 12.699], [-1.072, 2.484, 12.548], [-5.014, -1.006, 12.705], [-1.726, 7.825, 12.698], [-1.849, -0.76, 12.688], [-2.905, 4.777, 12.813], [-5.662, -3.701, 13.0], [-6.944, 1.122, 12.956], [-4.072, 1.96, 13.674], [-8.06, -1.584, 13.696], [-8.936, 3.805, 13.725], [-4.912, 7.274, 13.848], [-6.253, 2.778, 14.954], [-1.377, 1.059, 14.833], [-2.259, 6.318, 14.907], [-5.322, -2.463, 15.324], [-3.523, -0.447, 14.922], [-7.528, -3.919, 14.898], [-4.49, 4.858, 15.087], [-8.494, 1.377, 15.188], [-2.126, 3.626, 15.154], [-3.086, 8.879, 15.254], [-6.164, 0.058, 15.257], [-7.151, 5.308, 15.259], [-7.994, -1.477, 16.743], [-3.965, 2.001, 16.748], [-8.974, 3.705, 16.767], [-4.989, 7.197, 16.864], [-5.874, 4.081, 17.203], [-1.96, 7.482, 17.218], [-4.658, -0.798, 17.269], [-0.836, 2.296, 17.084], [-6.077, -3.832, 17.769], [-1.944, -0.331, 17.689], [-7.024, 1.38, 17.732], [-2.955, 4.851, 17.695], [-5.238, 5.647, 19.202], [-9.311, 2.257, 19.14], [-4.359, 0.412, 19.543], [-8.453, -2.972, 19.19], [-7.542, 4.31, 19.247], [-3.535, 7.798, 19.299], [-6.582, -1.032, 19.14], [-2.574, 2.438, 19.112], [-5.232, 2.895, 19.432], [-9.176, -0.414, 19.52], [-4.229, -2.297, 19.425], [-8.165, -5.623, 19.461], [-5.987, -3.809, 20.933], [-1.989, -0.313, 20.876], [-7.041, 1.318, 20.893], [-2.956, 4.87, 20.931], [-3.702, 2.156, 21.454], [-7.782, -1.684, 21.44], [-4.883, 7.005, 21.405], [-8.869, 3.489, 21.371], [-6.015, 4.198, 21.817], [-2.041, 7.736, 21.878], [-4.978, -0.986, 21.918], [-0.948, 2.506, 21.837]]}}, {"contact_face": "(111)", "contact_strains_percent": [1.7, 1.7], "area_angstrom2": 97.6, "formula": "Ge100Ir44Zr25", "electron_barrier_eV": 0.56, "hole_barrier_eV": 0.1, "interface_energy_J_per_m2": 0.74, "rough_electron_barriers_at_the_semiconductors_upper_and_lower_faces_from_the_field_in_its_middle_eV": [0.71, 0.4], "k_mesh": [4, 4, 1], "largest_force_eV_per_angstrom": 0.101, "relaxation_settled": true, "thickest_mixed_layer_angstrom": 1.6, "contact_atoms": 69, "contact_atoms_over_3.6_angstrom_from_the_semiconductors": 37, "structure_from_the_learned_potential": {"lattice_angstrom": [[-2.007, 10.427, 0.0], [-8.027, -6.951, 0.0], [3.755, 4.188, 35.19]], "species": ["Zr", "Zr", "Zr", "Zr", "Ir", "Ir", "Ir", "Ir", "Zr", "Zr", "Zr", "Zr", "Ir", "Ge", "Ir", "Ir", "Ir", "Ir", "Ir", "Ir", "Ge", "Ge", "Ge", "Ir", "Ge", "Ge", "Ge", "Zr", "Ge", "Ge", "Ge", "Ge", "Ge", "Ge", "Ge", "Ge", "Ge", "Ge", "Ge", "Ge", "Ge", "Ge", "Ge", "Ge", "Ge", "Ge", "Ge", "Ge", "Ge", "Ge", "Ge", "Ge", "Ge", "Ge", "Ge", "Ge", "Ge", "Ge", "Ge", "Ge", "Ge", "Ge", "Ge", "Ge", "Ge", "Ge", "Ge", "Ge", "Ge", "Ge", "Ge", "Ge", "Ge", "Ge", "Ge", "Ge", "Ge", "Ge", "Ge", "Ge", "Ge", "Ge", "Ge", "Ge", "Ge", "Ge", "Ge", "Ge", "Ge", "Ge", "Ge", "Ge", "Ge", "Ge", "Ge", "Ge", "Ge", "Ge", "Ge", "Ge", "Ge", "Ge", "Ge", "Ge", "Ge", "Ge", "Ge", "Ge", "Ge", "Ge", "Ge", "Ge", "Ge", "Ge", "Ge", "Ge", "Ge", "Ge", "Ge", "Ge", "Ge", "Zr", "Zr", "Zr", "Zr", "Ir", "Ir", "Ir", "Ir", "Zr", "Zr", "Zr", "Zr", "Ir", "Ir", "Ir", "Ir", "Ir", "Ir", "Ir", "Ir", "Ir", "Ir", "Ir", "Ir", "Zr", "Zr", "Zr", "Zr", "Ir", "Ir", "Ir", "Ir", "Zr", "Zr", "Zr", "Zr", "Ir", "Ir", "Ir", "Ir", "Ir", "Ir", "Ir", "Ir", "Ir", "Ir", "Ir", "Ir"], "cartesian_positions_angstrom": [[-3.744, 7.084, -14.636], [-6.756, -1.596, -14.472], [-2.828, 1.842, -14.418], [-7.711, 3.562, -14.451], [-5.611, 1.496, -13.978], [-2.434, 9.898, -13.885], [-6.468, 6.552, -13.845], [-1.993, 4.782, -13.626], [-7.773, -4.57, -13.546], [-3.675, -1.215, -13.542], [-8.823, 0.754, -13.499], [-4.723, 4.264, -13.491], [-1.629, 0.947, -12.043], [-2.758, 6.366, -11.95], [-7.88, -2.208, -11.961], [-7.506, 4.934, -11.953], [-5.792, -0.36, -12.032], [-7.058, 2.159, -11.869], [-3.697, 8.654, -11.883], [-4.237, 2.005, -11.809], [-2.086, 3.309, -11.567], [-5.479, -2.899, -11.721], [-9.329, 3.224, -11.652], [-5.102, 6.321, -11.396], [-7.974, 0.087, -10.842], [-3.537, -0.282, -10.859], [-5.496, 3.913, -10.754], [-7.576, -4.564, -10.484], [-4.194, 6.868, -9.029], [-2.012, 3.5, -8.8], [-9.992, 3.463, -8.788], [-5.959, -3.395, -8.624], [-3.955, -0.033, -8.479], [-8.075, 0.017, -8.443], [-5.947, 3.494, -8.421], [-2.168, 8.082, -7.896], [-1.94, 1.195, -7.813], [-8.017, 4.648, -7.79], [-8.044, -2.339, -7.784], [-3.939, 4.704, -7.773], [-3.945, -2.359, -7.763], [-6.001, 1.146, -7.771], [-8.027, -2.317, -5.325], [-2.007, 8.11, -5.325], [-6.02, 1.158, -5.325], [-8.027, 4.634, -5.325], [-2.007, 1.158, -5.325], [-4.013, 4.634, -5.325], [-4.013, -2.317, -5.325], [-6.02, -1.158, -4.506], [-8.027, 2.317, -4.506], [-4.013, 2.317, -4.506], [-6.02, 5.793, -4.506], [-8.027, -4.634, -4.506], [-2.007, 5.793, -4.506], [-2.007, -1.158, -4.506], [-6.02, -1.158, -2.048], [-8.027, 2.317, -2.048], [-4.013, 2.317, -2.048], [-6.02, 5.793, -2.048], [-8.027, -4.634, -2.048], [-2.007, 5.793, -2.048], [-2.007, -1.158, -2.048], [-4.013, 0.0, -1.229], [-6.02, 3.476, -1.229], [-2.007, 3.476, -1.229], [-4.013, 6.951, -1.229], [-6.02, -3.476, -1.229], [-8.027, 0.0, -1.229], [-2.007, 10.427, -1.229], [-4.013, 0.0, 1.229], [-6.02, 3.476, 1.229], [-2.007, 3.476, 1.229], [-4.013, 6.951, 1.229], [-6.02, -3.476, 1.229], [-8.027, 0.0, 1.229], [0.0, 0.0, 1.229], [-2.007, 1.158, 2.048], [-4.013, 4.634, 2.048], [-8.027, -2.317, 2.048], [-2.007, 8.11, 2.048], [-4.013, -2.317, 2.048], [-6.02, 1.158, 2.048], [-8.027, 4.634, 2.048], [-2.007, 1.158, 4.506], [-4.013, 4.634, 4.506], [-8.027, -2.317, 4.506], [-2.007, 8.11, 4.506], [-4.013, -2.317, 4.506], [-6.02, 1.158, 4.506], [-8.027, 4.634, 4.506], [-8.027, -4.634, 5.325], [-2.007, 5.793, 5.325], [-6.02, -1.158, 5.325], [-8.027, 2.317, 5.325], [-2.007, -1.158, 5.325], [-4.013, 2.317, 5.325], [-6.02, 5.793, 5.325], [-1.941, 5.811, 7.689], [-5.92, -1.128, 7.789], [-8.014, 2.277, 7.774], [-7.983, -4.541, 7.802], [-4.082, 2.275, 7.813], [-5.996, 5.793, 7.839], [-2.086, 3.51, 8.526], [-2.047, -1.08, 7.875], [-3.913, 6.962, 8.559], [-7.954, -6.88, 8.536], [-6.071, 3.471, 8.676], [-7.947, -0.063, 8.692], [-5.946, -3.401, 8.703], [-4.041, 0.074, 8.987], [-6.192, 0.662, 10.847], [-2.56, 4.122, 10.865], [-3.198, 6.606, 10.931], [-2.163, 1.242, 10.826], [-8.624, -1.11, 10.934], [-7.675, -6.415, 10.934], [-1.484, -1.229, 11.166], [-6.603, 3.154, 11.082], [-5.566, -3.233, 11.167], [-3.955, -0.525, 12.41], [-9.007, 1.443, 12.382], [-8.105, -3.752, 12.5], [-5.047, 4.938, 12.604], [-6.8, -1.027, 12.572], [-7.974, 4.727, 12.534], [-2.777, 2.636, 12.745], [-4.184, 7.611, 12.936], [-5.968, 1.836, 13.509], [-0.99, 0.268, 13.568], [-2.053, 5.487, 13.603], [-5.055, -3.194, 13.769], [-3.462, 0.93, 14.689], [-8.331, 2.843, 14.601], [-7.632, -2.402, 14.777], [-4.229, 6.213, 15.214], [-8.195, 0.168, 14.739], [-7.215, -5.089, 14.933], [-3.186, -1.691, 15.16], [-4.242, 3.517, 14.792], [-6.591, 4.828, 14.972], [-5.652, -0.576, 15.07], [-2.569, 8.345, 14.982], [-1.676, 2.87, 15.226], [-4.98, -3.242, 16.746], [-1.09, 0.22, 16.626], [-6.012, 1.973, 16.659], [-1.96, 5.378, 16.641], [-8.791, 1.608, 16.921], [-5.012, 4.527, 17.097], [-7.786, -3.626, 17.07], [-4.012, -0.038, 17.118], [-8.078, 4.287, 17.445], [-3.962, 7.71, 17.634], [-6.989, -0.896, 17.585], [-3.008, 2.559, 17.614], [-1.324, 6.817, 18.893], [-5.311, 3.318, 19.405], [-0.274, 1.599, 19.035], [-4.265, -1.878, 19.092], [-2.22, 9.336, 19.074], [-6.223, 5.852, 19.036], [-1.188, 4.122, 19.185], [-5.24, 0.648, 19.389], [-7.592, 1.905, 19.254], [-3.576, 5.366, 19.225], [-6.552, -3.268, 19.344], [-2.545, 0.195, 19.344]]}, "structure_relaxed_in_r2scan": {"lattice_angstrom": [[-2.007, 10.427, 0.0], [-8.027, -6.951, 0.0], [3.614, 4.312, 35.121]], "species": ["Zr", "Zr", "Zr", "Zr", "Ir", "Ir", "Ir", "Ir", "Zr", "Zr", "Zr", "Zr", "Ir", "Ge", "Ir", "Ir", "Ir", "Ir", "Ir", "Ir", "Ge", "Ge", "Ge", "Ir", "Ge", "Ge", "Ge", "Zr", "Ge", "Ge", "Ge", "Ge", "Ge", "Ge", "Ge", "Ge", "Ge", "Ge", "Ge", "Ge", "Ge", "Ge", "Ge", "Ge", "Ge", "Ge", "Ge", "Ge", "Ge", "Ge", "Ge", "Ge", "Ge", "Ge", "Ge", "Ge", "Ge", "Ge", "Ge", "Ge", "Ge", "Ge", "Ge", "Ge", "Ge", "Ge", "Ge", "Ge", "Ge", "Ge", "Ge", "Ge", "Ge", "Ge", "Ge", "Ge", "Ge", "Ge", "Ge", "Ge", "Ge", "Ge", "Ge", "Ge", "Ge", "Ge", "Ge", "Ge", "Ge", "Ge", "Ge", "Ge", "Ge", "Ge", "Ge", "Ge", "Ge", "Ge", "Ge", "Ge", "Ge", "Ge", "Ge", "Ge", "Ge", "Ge", "Ge", "Ge", "Ge", "Ge", "Ge", "Ge", "Ge", "Ge", "Ge", "Ge", "Ge", "Ge", "Ge", "Ge", "Ge", "Zr", "Zr", "Zr", "Zr", "Ir", "Ir", "Ir", "Ir", "Zr", "Zr", "Zr", "Zr", "Ir", "Ir", "Ir", "Ir", "Ir", "Ir", "Ir", "Ir", "Ir", "Ir", "Ir", "Ir", "Zr", "Zr", "Zr", "Zr", "Ir", "Ir", "Ir", "Ir", "Zr", "Zr", "Zr", "Zr", "Ir", "Ir", "Ir", "Ir", "Ir", "Ir", "Ir", "Ir", "Ir", "Ir", "Ir", "Ir"], "cartesian_positions_angstrom": [[-3.818, 7.094, -14.642], [-6.751, -1.575, -14.378], [-2.856, 1.8, -14.376], [-7.728, 3.636, -14.334], [-5.789, 1.35, -13.861], [-2.425, 10.021, -13.819], [-6.649, 6.726, -13.691], [-2.062, 4.812, -13.641], [-7.811, -4.529, -13.442], [-3.748, -1.195, -13.466], [-8.86, 0.813, -13.5], [-4.687, 4.264, -13.427], [-1.727, 0.95, -11.968], [-2.765, 6.414, -11.947], [-8.001, -2.181, -11.861], [-7.584, 4.985, -11.801], [-5.852, -0.359, -11.818], [-7.126, 2.157, -11.725], [-3.752, 8.667, -11.859], [-4.342, 2.018, -11.768], [-2.19, 3.308, -11.635], [-5.649, -2.885, -11.519], [-9.383, 3.277, -11.573], [-5.109, 6.326, -11.414], [-8.158, 0.109, -10.839], [-3.574, -0.325, -10.808], [-5.537, 3.958, -10.736], [-7.806, -4.536, -10.31], [-4.216, 6.858, -9.046], [-2.054, 3.512, -8.785], [-9.996, 3.418, -8.782], [-5.953, -3.383, -8.651], [-3.968, -0.02, -8.452], [-8.108, 0.014, -8.44], [-5.974, 3.486, -8.415], [-2.208, 8.052, -7.873], [-1.928, 1.192, -7.819], [-8.033, 4.656, -7.798], [-8.057, -2.343, -7.795], [-3.969, 4.722, -7.764], [-3.941, -2.359, -7.757], [-6.026, 1.138, -7.771], [-8.027, -2.317, -5.325], [-2.007, 8.11, -5.325], [-6.02, 1.158, -5.325], [-8.027, 4.634, -5.325], [-2.007, 1.158, -5.325], [-4.013, 4.634, -5.325], [-4.013, -2.317, -5.325], [-6.02, -1.158, -4.506], [-8.027, 2.317, -4.506], [-4.013, 2.317, -4.506], [-6.02, 5.793, -4.506], [-8.027, -4.634, -4.506], [-2.007, 5.793, -4.506], [-2.007, -1.158, -4.506], [-6.02, -1.158, -2.048], [-8.027, 2.317, -2.048], [-4.013, 2.317, -2.048], [-6.02, 5.793, -2.048], [-8.027, -4.634, -2.048], [-2.007, 5.793, -2.048], [-2.007, -1.158, -2.048], [-4.013, 0.0, -1.229], [-6.02, 3.476, -1.229], [-2.007, 3.476, -1.229], [-4.013, 6.951, -1.229], [-6.02, -3.476, -1.229], [-8.027, 0.0, -1.229], [-2.007, 10.427, -1.229], [-4.013, 0.0, 1.229], [-6.02, 3.476, 1.229], [-2.007, 3.476, 1.229], [-4.013, 6.951, 1.229], [-6.02, -3.476, 1.229], [-8.027, 0.0, 1.229], [0.0, 0.0, 1.229], [-2.007, 1.158, 2.048], [-4.013, 4.634, 2.048], [-8.027, -2.317, 2.048], [-2.007, 8.11, 2.048], [-4.013, -2.317, 2.048], [-6.02, 1.158, 2.048], [-8.027, 4.634, 2.048], [-2.007, 1.158, 4.506], [-4.013, 4.634, 4.506], [-8.027, -2.317, 4.506], [-2.007, 8.11, 4.506], [-4.013, -2.317, 4.506], [-6.02, 1.158, 4.506], [-8.027, 4.634, 4.506], [-8.027, -4.634, 5.325], [-2.007, 5.793, 5.325], [-6.02, -1.158, 5.325], [-8.027, 2.317, 5.325], [-2.007, -1.158, 5.325], [-4.013, 2.317, 5.325], [-6.02, 5.793, 5.325], [-1.951, 5.801, 7.699], [-5.939, -1.168, 7.835], [-8.024, 2.282, 7.764], [-8.005, -4.55, 7.784], [-4.074, 2.264, 7.806], [-5.985, 5.813, 7.805], [-2.085, 3.491, 8.567], [-2.057, -1.078, 7.862], [-3.905, 6.976, 8.538], [-7.972, -6.886, 8.506], [-6.059, 3.491, 8.596], [-7.957, -0.046, 8.685], [-5.958, -3.483, 8.701], [-4.043, 0.052, 8.96], [-6.348, 0.721, 10.837], [-2.737, 4.234, 10.882], [-3.273, 6.751, 10.942], [-2.226, 1.444, 10.824], [-8.712, -1.044, 10.95], [-7.784, -6.332, 10.906], [-1.691, -1.086, 11.161], [-6.513, 3.21, 11.012], [-5.619, -3.752, 11.154], [-4.102, -0.249, 12.482], [-9.146, 1.577, 12.491], [-8.191, -3.611, 12.502], [-5.133, 5.073, 12.616], [-7.194, -0.513, 12.77], [-8.056, 4.489, 12.575], [-2.92, 2.753, 12.764], [-4.447, 7.802, 12.883], [-6.123, 2.089, 13.559], [-1.122, 0.42, 13.556], [-2.13, 5.646, 13.641], [-5.166, -3.051, 13.671], [-3.507, 1.156, 14.784], [-8.433, 2.914, 14.817], [-7.553, -2.308, 14.76], [-4.404, 6.39, 15.184], [-8.224, 0.229, 15.171], [-7.379, -5.004, 14.906], [-3.194, -1.481, 15.192], [-4.355, 3.693, 14.854], [-6.727, 5.0, 14.955], [-5.637, -0.446, 14.946], [-2.609, 8.346, 14.771], [-1.759, 3.192, 15.143], [-5.105, -3.033, 16.671], [-1.246, 0.365, 16.623], [-6.205, 2.123, 16.664], [-2.11, 5.608, 16.668], [-9.353, 1.752, 17.033], [-5.198, 4.776, 17.09], [-7.945, -3.531, 17.051], [-4.212, 0.136, 17.129], [-8.25, 4.446, 17.382], [-4.109, 7.888, 17.66], [-7.169, -0.77, 17.621], [-3.148, 2.743, 17.614], [-1.38, 6.979, 19.11], [-5.391, 3.45, 19.348], [-0.519, 1.729, 19.006], [-4.458, -1.761, 19.043], [-2.355, 9.502, 19.308], [-6.386, 5.981, 19.071], [-1.365, 4.27, 19.164], [-5.407, 0.752, 19.414], [-7.69, 2.094, 19.06], [-3.72, 5.603, 19.165], [-6.728, -3.216, 19.34], [-2.728, 0.28, 19.334]]}}], "notes_on_the_results": {"notes": ["at hole barriers under 0.02 eV the Fermi level is inside r²SCAN's own valence band, whose holes may hold the barrier up", "in 1 of its 2 cells the two crystals have mixed, so the interface isn't abrupt: the barrier there is that of the mixed layer found, and not of the contact's own crystal and face, and the interface energy includes the heat of that reaction, as far as this thin cell and short search let it go", "the search could add or remove atoms at the chemical potentials given, as if from a reservoir, and the interface energy includes what that gained; had the two crystals been their only source, with pure elements left over, the same cells would give 1.30 J/m², or less if those elements reacted in turn"]}, "run_times": ["structure search with the learned potential PET-MAD, 2 runs (169 to 186 atoms): 674 to 675 s each on 16 vCPUs (Intel Xeon).", "r²SCAN relaxation in our DFT code (186 atoms): 961 s on 60 vCPUs (AMD EPYC).", "r²SCAN single point in our DFT code (186 atoms): 774 s on 60 vCPUs (AMD EPYC).", "r²SCAN relaxation in our DFT code (169 atoms): 835 s on 16 vCPUs (AMD EPYC).", "r²SCAN single point in our DFT code (169 atoms): 395 s on 60 vCPUs (AMD EPYC)."]}